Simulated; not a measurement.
{"formula": "NaLi4Cl5", "space_group": "C2/m", "property": "orbital make-up of the electronic states", "method": {"name": "r²SCAN, with Löwdin's projections of the states", "program": "our DFT code", "known_error": "In our tests on 61 crystals, our DFT code and VASP agreed within 0.05 eV on a centre and 1 point on a share nine times in ten, but another choice of orbitals often changes a share by 10 to 60% of itself, and typically moves a centre by 0.1 eV, or by 0.3 for an early metal's d and 0.7 for a metal's p."}, "notes": ["Our DFT code projects the states on free atoms' orbitals, made orthogonal by Löwdin's method, and our own script averages over energy, so counts and shares are approximate.", "A shell's centre is the mean energy of the middle 80% of its filled states, over all its element's atoms, and its marks are the means around their 10% and 90% points. Its count includes its share of the bonds, so a formally empty shell has one too.", "Energies are from the valence-band top, and states are counted down to −17 eV. A shell may have gaps between its marks, so its centre is a mean and needn't be a level. Weight in a distant band can pull a mark far out, and the centre too.", "The shares of the highest filled and the lowest empty state are means over any states that are degenerate with them. Those within 0.3 eV can differ, since a flatter band nearby can outweigh that state.", "The remaining notes are on the crystal's structure and ground state.", "The gap of a halide in r²SCAN is typically 25 to 35% too narrow, by our tests."], "caution": "Some of these results are doubtful; see the notes after them.", "values": {"filled_shells": {"Cl 3p": {"electrons_per_atom": 5.8, "centre_eV": -1.15, "lower_mark_eV": -2.3, "upper_mark_eV": -0.3}}, "shares_within_0.3_eV_of_the_valence_band_top_percent": {"Cl 3p": 99, "the rest": 1}, "shares_within_0.3_eV_of_the_conduction_band_bottom_percent": {"Cl 3p": 2, "the rest": 98}, "shares_of_the_highest_filled_state_percent": {"Cl 3p": 99, "the rest": 1}, "shares_of_the_lowest_empty_state_percent": {"the rest": 100}}, "structure": {"cell": {"a": 12.245, "b": 3.68, "c": 9.086, "beta": 119.41}, "sites": [["Na", "2a", 0, 0, 0], ["Li", "4i", 0.1966, 0, 0.7929], ["Li", "4i", 0.4001, 0, 0.596], ["Cl", "2c", 0, 0, 0.5], ["Cl", "4i", 0.2051, 0, 0.3098], ["Cl", "4i", 0.3943, 0, 0.1108]], "relaxed_in": "r²SCAN", "starting_structure": "a calculated one from the Alexandria database"}, "ground_state": {"method": "r²SCAN", "program": "our DFT code", "energy_above_hull_meV_per_atom": 12, "magnetic_order": "none"}, "notes_on_the_results": {"notes": ["The rest of the states lies in shells that aren't named, such as most elements' outer s, or in no orbital, as between the atoms. At the conduction-band bottom it is so large that the named shells are a poor description. Most metals' empty p shells aren't projected on, so their neighbours' counts and shares take in part of that weight."]}, "run_times": {"this_property": ["Our DFT code, r²SCAN single point with density of states (10 atoms, 8×8×8 k-mesh, 16×16×16 k-mesh for the density of states): 22 s on 16 vCPUs (AMD EPYC)."]}}